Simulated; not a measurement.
{"material": "MoSi₂N₄ on PbFI", "family": "stacked monolayers of unlike semiconductors", "design": {"first": "PbFI", "second": "MoSi2N4"}, "what": "The band offsets of one monolayer on another. The barrier for an electron is the second sheet's conduction edge less the first's, and for a hole the first's valence edge less the second's. Where a sheet's two faces are of different elements, the one named last faces the other sheet. A polar sheet's free structure may be given either way up. No sheet's stability was tested. Structures are Cartesian, in Å.", "method": "Each free sheet is relaxed in r²SCAN+rVV10 within its structure type, after a rough relaxation in PBEsol. Its band edges against the vacuum are HSE06's, with r²SCAN's shift by spin–orbit coupling. A slightly strained common cell, relaxed in r²SCAN+rVV10, adds the dipole that joining makes. It stands for a twisted or incommensurate stack, on which the spacing and binding depend. The sheets' mixing of states and screening of each other are left out, as are excitons, and an alloy is one ordered cell. All is in VASP, without spin polarisation.", "check_against_measurements": {"summary": "No barrier for electrons was scored against a measurement in this family. Five between dichalcogenides of Mo, W or Pt were missed by 0.07 eV on average (Baranowski 2017, Li 2021, Catanzaro 2023, Zhao 2024, Zhang 2025). The one that was found for another sheet, from MoS₂ into BN, is converted from two measurements for holes that disagree (Xing 2020, Huberich 2026), and the calculation is 1.3 eV under their mean. The barrier for holes failed its check, mostly through doubtful measurements that it missed by up to 2.8 eV, as from WSe₂ into SnS₂ (Zribi 2019). It was 0.4 to 0.5 eV too small into BN from three dichalcogenides (Ulstrup 2019, Sushko 2020, Magorrian 2022), and 0.4 too large from MoSe₂ into PbI₂ (Xiao 2020). From WS₂ into GaS it is 0.97 eV, against 0.58 for stoichiometric GaS and 0.92 for a sulphur-poor film (Lu 2021). The least change below is a guess from those misses. No binding energy was checked.", "properties": {"barrier for electrons": {"bar": "unchecked", "least_change_taken_as_resolved": "0.6 eV"}}, "failed": {"barrier for holes": "an error in a change of 1.12 eV, against a bar of 0.35 and 1.07 for predicting no change, mostly through three doubtful measurements among nine"}}, "first": {"name": "PbFI", "formula": "PbIF", "structure_type": "square, like PbFCl", "edges_against_the_facing_vacuum_eV": {"r2SCAN": {"valence": -6.856, "conduction": -4.096}, "HSE06": {"valence": -7.173, "conduction": -3.957}, "HSE06_with_spin_orbit_shift": {"valence": -6.892, "conduction": -4.119}}, "edges_in_this_cell's_zone": ["0.31 Å⁻¹ from Γ", "Γ"], "gap_eV": 2.774, "least_direct_gap_eV": 3.157, "vacuum_rise_from_far_to_facing_side_eV": 0.0, "before_relaxing": {"symbols": ["I", "Pb", "F", "F", "Pb", "I"], "cell": [[3.944, 0.0, 0.0], [0.0, 3.944, 0.0], [0.0, 0.0, 20.2392]], "positions": [[0.0, 1.972, 7.0], [1.972, 0.0, 8.89], [0.0, 0.0, 10.1196], [1.972, 1.972, 10.1196], [0.0, 1.972, 11.3492], [1.972, 0.0, 13.2392]]}, "relaxed": {"symbols": ["I", "Pb", "F", "F", "Pb", "I"], "cell": [[4.173174, 0.0, 0.0], [0.0, 4.173174, 0.0], [0.0, 0.0, 20.123695]], "positions": [[0.0, 2.086587, 7.0], [2.086587, 0.0, 8.608933], [0.0, 0.0, 10.061847], [2.086587, 2.086587, 10.061847], [0.0, 2.086587, 11.514761], [2.086587, 0.0, 13.123695]]}}, "second": {"name": "MoSi2N4", "formula": "MoSi2N4", "structure_type": "seven planes, like MoSi₂N₄", "edges_against_the_facing_vacuum_eV": {"r2SCAN": {"valence": -5.444, "conduction": -3.516}, "HSE06": {"valence": -5.892, "conduction": -3.493}, "HSE06_with_spin_orbit_shift": {"valence": -5.893, "conduction": -3.497}}, "edges_in_this_cell's_zone": ["Γ", "K"], "gap_eV": 2.396, "least_direct_gap_eV": 2.538, "vacuum_rise_from_far_to_facing_side_eV": -0.0, "before_relaxing": {"symbols": ["N", "Si", "N", "Mo", "N", "Si", "N"], "cell": [[2.9484, 0.0, 0.0], [-1.4742, 2.553389, 0.0], [0.0, 0.0, 21.283563]], "positions": [[1.4742, 0.85113, 7.0], [0.0, 1.70226, 7.643982], [0.0, 1.70226, 9.463982], [0.0, 0.0, 10.641782], [0.0, 1.70226, 11.819581], [0.0, 1.70226, 13.639581], [1.4742, 0.85113, 14.283563]]}, "relaxed": {"symbols": ["N", "Si", "N", "Mo", "N", "Si", "N"], "cell": [[2.891217, 0.0, 0.0], [-1.445609, 2.503867, 0.0], [0.0, 0.0, 20.957404]], "positions": [[1.445609, 0.834622, 7.0], [0.0, 1.669245, 7.495911], [0.0, 1.669245, 9.231317], [0.0, -0.0, 10.478702], [0.0, 1.669245, 11.726088], [0.0, 1.669245, 13.461494], [1.445609, 0.834622, 13.957404]]}}, "alignment": "type II, with electrons in PbFI and holes in MoSi₂N₄, 1.78 eV apart", "barriers_from_first_into_second_eV": {"electron": 0.611, "hole": -0.989}, "stack": {"principal_strains": [[0.0092, -0.0101], [0.0104, -0.0089]], "spacing_A": 3.559, "rigid_binding_meV_per_A2": 14.1, "rise_of_second_sheet_by_the_dipole_eV": -0.01, "before_relaxing": {"symbols": ["I", "Pb", "F", "F", "Pb", "I", "I", "Pb", "F", "F", "Pb", "I", "I", "Pb", "F", "F", "Pb", "I", "I", "Pb", "F", "F", "Pb", "I", "I", "Pb", "F", "F", "Pb", "I", "N", "Si", "N", "Mo", "N", "Si", "N", "N", "Si", "N", "Mo", "N", "Si", "N", "N", "Si", "N", "Mo", "N", "Si", "N", "N", "Si", "N", "Mo", "N", "Si", "N", "N", "Si", "N", "Mo", "N", "Si", "N", "N", "Si", "N", "Mo", "N", "Si", "N", "N", "Si", "N", "Mo", "N", "Si", "N", "N", "Si", "N", "Mo", "N", "Si", "N", "N", "Si", "N", "Mo", "N", "Si", "N", "N", "Si", "N", "Mo", "N", "Si", "N", "N", "Si", "N", "Mo", "N", "Si", "N", "N", "Si", "N", "Mo", "N", "Si", "N"], "cell": [[5.842401, 0.0, 0.0], [2.921202, 14.889407, 0.0], [0.0, 0.0, 30.411099]], "positions": [[7.303003, 10.422585, 7.0], [4.381802, 10.422585, 8.608933], [5.842403, 11.911526, 10.061847], [5.842402, 8.933644, 10.061847], [7.303003, 10.422585, 11.514761], [4.381802, 10.422585, 13.123695], [4.381802, 7.444703, 7.0], [1.460601, 7.444703, 8.608933], [2.921202, 8.933644, 10.061847], [2.921201, 5.955763, 10.061847], [4.381802, 7.444703, 11.514761], [1.460601, 7.444703, 13.123695], [1.460601, 4.466822, 7.0], [4.381801, 4.466822, 8.608933], [5.842402, 5.955763, 10.061847], [5.842402, 2.977881, 10.061847], [1.460601, 4.466822, 11.514761], [4.381801, 4.466822, 13.123695], [4.381801, 1.488941, 7.0], [1.4606, 1.488941, 8.608933], [2.921201, 2.977881, 10.061847], [2.921201, -0.0, 10.061847], [4.381801, 1.488941, 11.514761], [1.4606, 1.488941, 13.123695], [4.381802, 13.400466, 7.0], [7.303003, 13.400466, 8.608933], [0.0, 0.0, 10.061847], [2.921202, 11.911526, 10.061847], [4.381802, 13.400466, 11.514761], [7.303003, 13.400466, 13.123695], [4.691802, 10.92346, 23.411099], [6.152403, 11.750649, 22.915188], [6.152403, 11.750649, 21.179782], [4.691802, 12.577839, 19.932397], [6.152403, 11.750649, 18.685011], [6.152403, 11.750649, 16.949605], [4.691802, 10.92346, 16.453695], [7.613002, 10.92346, 23.411099], [3.231202, 11.750649, 22.915188], [3.231202, 11.750649, 21.179782], [7.613003, 12.577839, 19.932397], [3.231202, 11.750649, 18.685011], [3.231202, 11.750649, 16.949605], [7.613002, 10.92346, 16.453695], [3.231201, 8.441892, 23.411099], [4.691802, 9.269082, 22.915188], [4.691802, 9.269082, 21.179782], [3.231202, 10.096271, 19.932397], [4.691802, 9.269082, 18.685011], [4.691802, 9.269082, 16.949605], [3.231201, 8.441892, 16.453695], [6.152402, 8.441892, 23.411099], [7.613003, 9.269082, 22.915188], [7.613003, 9.269082, 21.179782], [6.152402, 10.096271, 19.932397], [7.613003, 9.269082, 18.685011], [7.613003, 9.269082, 16.949605], [6.152402, 8.441892, 16.453695], [1.7706, 5.960324, 23.411099], [3.231201, 6.787514, 22.915188], [3.231201, 6.787514, 21.179782], [1.770601, 7.614703, 19.932397], [3.231201, 6.787514, 18.685011], [3.231201, 6.787514, 16.949605], [1.7706, 5.960324, 16.453695], [4.691801, 5.960324, 23.411099], [6.152402, 6.787514, 22.915188], [6.152402, 6.787514, 21.179782], [4.691802, 7.614703, 19.932397], [6.152402, 6.787514, 18.685011], [6.152402, 6.787514, 16.949605], [4.691801, 5.960324, 16.453695], [3.2312, 3.478757, 23.411099], [4.691802, 4.305946, 22.915188], [4.691802, 4.305946, 21.179782], [3.231201, 5.133136, 19.932397], [4.691802, 4.305946, 18.685011], [4.691802, 4.305946, 16.949605], [3.2312, 3.478757, 16.453695], [6.152401, 3.478757, 23.411099], [1.770601, 4.305946, 22.915188], [1.770601, 4.305946, 21.179782], [6.152402, 5.133136, 19.932397], [1.770601, 4.305946, 18.685011], [1.770601, 4.305946, 16.949605], [6.152401, 3.478757, 16.453695], [1.7706, 0.997189, 23.411099], [3.231201, 1.824378, 22.915188], [3.231201, 1.824378, 21.179782], [1.770601, 2.651568, 19.932397], [3.231201, 1.824378, 18.685011], [3.231201, 1.824378, 16.949605], [1.7706, 0.997189, 16.453695], [4.6918, 0.997189, 23.411099], [6.152402, 1.824378, 22.915188], [6.152402, 1.824378, 21.179782], [4.691801, 2.651568, 19.932397], [6.152402, 1.824378, 18.685011], [6.152402, 1.824378, 16.949605], [4.6918, 0.997189, 16.453695], [3.231201, 13.405028, 23.411099], [4.691803, 14.232217, 22.915188], [4.691803, 14.232217, 21.179782], [0.31, 0.17, 19.932397], [4.691803, 14.232217, 18.685011], [4.691803, 14.232217, 16.949605], [3.231201, 13.405028, 16.453695], [6.152402, 13.405028, 23.411099], [7.613003, 14.232217, 22.915188], [7.613003, 14.232217, 21.179782], [3.231201, 0.17, 19.932397], [7.613003, 14.232217, 18.685011], [7.613003, 14.232217, 16.949605], [6.152402, 13.405028, 16.453695]]}, "relaxed": {"symbols": ["I", "Pb", "F", "F", "Pb", "I", "I", "Pb", "F", "F", "Pb", "I", "I", "Pb", "F", "F", "Pb", "I", "I", "Pb", "F", "F", "Pb", "I", "I", "Pb", "F", "F", "Pb", "I", "N", "Si", "N", "Mo", "N", "Si", "N", "N", "Si", "N", "Mo", "N", "Si", "N", "N", "Si", "N", "Mo", "N", "Si", "N", "N", "Si", "N", "Mo", "N", "Si", "N", "N", "Si", "N", "Mo", "N", "Si", "N", "N", "Si", "N", "Mo", "N", "Si", "N", "N", "Si", "N", "Mo", "N", "Si", "N", "N", "Si", "N", "Mo", "N", "Si", "N", "N", "Si", "N", "Mo", "N", "Si", "N", "N", "Si", "N", "Mo", "N", "Si", "N", "N", "Si", "N", "Mo", "N", "Si", "N", "N", "Si", "N", "Mo", "N", "Si", "N"], "cell": [[5.842401, 0.0, 0.0], [2.921202, 14.889407, 0.0], [0.0, 0.0, 30.638131]], "positions": [[7.303058, 10.422606, 7.00007], [4.381895, 10.422589, 8.610779], [5.842448, 11.911597, 10.06289], [5.842537, 8.933651, 10.061996], [7.303371, 10.422118, 11.516209], [4.380869, 10.420784, 13.123062], [4.381871, 7.444738, 7.0], [1.460647, 7.444748, 8.610674], [2.92101, 8.933634, 10.062204], [2.921332, 5.955735, 10.062721], [4.381808, 7.445087, 11.516175], [1.461066, 7.445485, 13.125873], [1.460686, 4.466805, 7.000008], [4.381841, 4.466832, 8.610634], [5.842471, 5.955744, 10.062775], [5.842227, 2.977928, 10.062153], [1.460408, 4.466574, 11.51615], [4.382395, 4.466107, 13.125702], [4.381857, 1.488927, 7.000065], [1.460686, 1.488959, 8.610757], [2.921356, 2.977924, 10.062138], [2.921232, -4.8e-05, 10.062652], [4.382282, 1.489215, 11.516194], [1.459615, 1.490552, 13.123051], [4.38185, 13.40049, 7.000022], [7.303027, 13.400465, 8.610689], [9.3e-05, -4.3e-05, 10.062679], [2.921287, 11.911578, 10.062753], [4.381419, 13.400524, 11.515785], [7.304337, 13.400559, 13.124868], [4.691826, 10.930839, 23.638131], [6.152504, 11.748556, 23.142841], [6.152338, 11.747993, 21.406892], [4.691806, 12.572332, 20.159731], [6.15318, 11.747841, 18.912639], [6.152183, 11.748537, 17.177795], [4.692428, 10.931935, 16.690018], [7.612994, 10.930883, 23.637609], [3.231355, 11.748533, 23.142792], [3.231149, 11.747977, 21.406849], [7.613034, 12.57254, 20.159711], [3.230248, 11.748044, 18.911893], [3.231278, 11.748452, 17.176623], [7.612864, 10.930687, 16.678909], [3.230947, 8.449132, 23.637732], [4.691639, 9.266388, 23.142995], [4.691625, 9.266682, 21.407006], [3.231157, 10.090809, 20.159722], [4.691485, 9.266356, 18.912774], [4.691655, 9.266768, 17.177324], [3.231769, 8.449469, 16.681007], [6.152162, 8.449139, 23.637803], [7.612871, 9.266391, 23.142741], [7.612824, 9.266647, 21.40692], [6.152372, 10.090775, 20.159738], [7.613097, 9.26669, 18.911674], [7.612866, 9.266233, 17.175873], [6.151746, 8.450209, 16.683017], [1.77075, 5.967792, 23.637825], [3.231432, 6.785311, 23.142104], [3.231194, 6.785483, 21.406474], [1.770647, 7.609368, 20.159525], [3.23087, 6.785659, 18.912069], [3.23102, 6.78551, 17.176512], [1.771144, 5.966647, 16.683524], [4.691945, 5.967809, 23.637792], [6.152639, 6.785317, 23.142129], [6.152419, 6.785495, 21.406495], [4.691864, 7.609388, 20.159537], [6.152497, 6.785657, 18.911976], [6.152454, 6.785752, 17.176228], [4.69223, 5.969356, 16.683229], [3.231231, 3.486143, 23.638023], [4.691928, 4.30383, 23.142823], [4.691779, 4.303343, 21.406778], [3.231261, 5.127732, 20.159396], [4.691696, 4.303251, 18.911162], [4.6915, 4.303682, 17.174681], [3.230001, 3.484948, 16.683766], [6.152431, 3.486151, 23.637919], [1.770739, 4.303829, 23.142815], [1.770593, 4.303309, 21.406822], [6.152337, 5.127783, 20.159397], [1.770329, 4.302985, 18.912576], [1.770426, 4.303083, 17.177522], [6.152952, 3.48585, 16.681465], [1.770352, 1.004439, 23.637907], [3.231013, 1.821674, 23.142959], [3.231016, 1.821967, 21.406997], [1.770552, 2.646018, 20.159703], [3.23181, 1.821812, 18.912896], [3.230917, 1.821616, 17.177742], [1.771502, 1.003406, 16.689813], [4.691551, 1.004439, 23.637528], [6.152251, 1.821672, 23.14295], [6.152248, 1.821977, 21.406975], [4.691802, 2.646245, 20.159683], [6.15176, 1.821976, 18.912093], [6.152632, 1.821709, 17.176261], [4.691759, 1.004944, 16.67845], [3.231349, 13.412505, 23.637582], [4.692057, 14.230035, 23.142133], [4.691816, 14.230195, 21.406571], [0.309978, 0.164722, 20.159647], [4.691303, 14.229803, 18.91358], [4.691641, 14.230106, 17.179069], [3.232583, 13.412674, 16.681622], [6.152549, 13.412506, 23.637987], [7.61322, 14.230012, 23.142062], [7.61299, 14.230204, 21.406453], [3.2313, 0.164635, 20.15965], [7.613074, 14.230458, 18.911032], [7.612705, 14.230179, 17.175027], [6.150969, 13.412533, 16.686078]]}}, "run_times": ["r²SCAN+rVV10 relaxation of a free sheet in VASP, on 8×8 k-points (6 atoms): 1,431 s on 16 vCPUs (AMD EPYC).", "r²SCAN and HSE06 bands of a free sheet in VASP, on 12×12 k-points (6 atoms): 859 s on 16 vCPUs (AMD EPYC).", "r²SCAN bands of a free sheet with spin–orbit coupling in VASP, on 24×24 k-points (6 atoms): 965 s on 16 vCPUs (AMD EPYC).", "r²SCAN+rVV10 relaxation of a free sheet in VASP, on 11×11 k-points (7 atoms): 274 s on 16 vCPUs (AMD EPYC).", "r²SCAN and HSE06 bands of a free sheet in VASP, on 18×18 k-points (7 atoms): 652 s on 16 vCPUs (AMD EPYC).", "r²SCAN bands of a free sheet with spin–orbit coupling in VASP, on 36×36 k-points (7 atoms): 865 s on 16 vCPUs (AMD EPYC).", "r²SCAN+rVV10 search for the stack's spacing in VASP, on 4×2 k-points (114 atoms): 2,628 s on 60 vCPUs (AMD EPYC).", "r²SCAN+rVV10 relaxation of the stack in VASP, on 4×2 k-points (114 atoms): 2,528 s on 60 vCPUs (AMD EPYC).", "r²SCAN+rVV10 energy and dipole of the stack in VASP, on 4×2 k-points (114 atoms): 1,298 s on 60 vCPUs (AMD EPYC).", "r²SCAN+rVV10 energy and dipole of the stack's lower sheet in VASP, on 4×2 k-points (30 atoms): 307 s on 60 vCPUs (AMD EPYC).", "r²SCAN+rVV10 energy and dipole of the stack's upper sheet in VASP, on 4×2 k-points (84 atoms): 968 s on 60 vCPUs (AMD EPYC)."]}